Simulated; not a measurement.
{"formula": "C23H45N3O3", "space_group": "P1", "property": "relaxed structure and formation energy", "method": {"name": "r²SCAN+rVV10", "program": "dft", "known_error": "On molecular and organic crystals with hydrogen in our tests, none with a Hubbard U, it put 14 formation energies 0.1 eV per atom below their measured enthalpies, and made volumes 5% too small, on average. Its competing phases and elements may have used any of our builds. Put on one zero, their energies agreed within 0.13 meV per atom in nine of ten, but about one magnetic run in fifty ended in another state."}, "notes": ["A learned potential took the relaxation's first steps, and DFT finished it. No distortion of lower symmetry was looked for, except any that an order of spins or orbitals brings, so the crystal may be unstable against one.", "The hull is built from a list of measured and predicted phases of these elements, in the same method. Most of those were relaxed by a learned potential and then loosely by DFT, which in a few left the potential's cell as it was.", "The formation energy leaves out zero-point energy, which matters with so much hydrogen, and in our tests those of compounds rich in N–H bonds lay 0.06 to 0.19 eV per atom below their measured enthalpies.", "The cohesive energy is relative to free atoms, and not to free molecules.", "An organic compound can lie far above the hull and still keep, since its bonds change only over high barriers.", "The groups are judged by their atoms' distances, and leave out bonds to metals.", "A label such as C1 counts that element's sites, in the structure's order.", "The formation energy is relative to graphite, H₂ molecules, O₂ molecules and N₂ molecules.", "Our list of phases has no other structure of this formula, so none was compared.", "In a crystal of molecules, the gap in r²SCAN+rVV10 was typically 35 to 45% narrower than by G₀W₀ in our tests."], "caution": "Some of these results are doubtful; see the notes after them.", "structure": {"cell": {"a": 4.975, "b": 5.004, "c": 25.512, "alpha": 83.82, "beta": 87.49, "gamma": 63.48}, "sites": [["C", "1a", 0, 0, 0], ["C", "1a", 0.0263, -0.0543, 0.2653], ["C", "1a", 0.0736, -0.1006, 0.6262], ["C", "1a", 0.0999, 0.5202, 0.4989], ["C", "1a", 0.094, 0.0332, 0.0542], ["C", "1a", 0.1328, 0.6828, 0.9229], ["C", "1a", 0.107, 0.7803, 0.0939], ["C", "1a", 0.2044, 0.5796, 0.5497], ["C", "1a", 0.2267, 0.7171, 0.9768], ["C", "1a", 0.2607, 0.3679, 0.8454], ["C", "1a", 0.3582, 0.4026, 0.899], ["C", "1a", 0.4102, 0.5858, 0.3275], ["C", "1a", 0.4613, 0.298, 0.361], ["C", "1a", 0.4211, 0.3601, 0.1572], ["C", "1a", 0.485, 0.0851, 0.822], ["C", "1a", 0.724, 0.197, 0.3987], ["C", "1a", 0.6968, 0.2833, 0.1902], ["C", "1a", 0.7271, 0.5018, 0.7263], ["C", "1a", 0.7622, -0.0747, 0.4357], ["C", "1a", 0.7774, 0.0007, 0.2275], ["C", "1a", 0.8478, 0.1786, 0.6503], ["C", "1a", 0.9502, 0.218, 0.7031], ["C", "1a", 0.9701, 0.8542, 0.574], ["H", "1a", 0.0407, 0.3665, 0.8494], ["H", "1a", 0.1224, 0.7009, 0.6542], ["H", "1a", 0.0969, 0.882, 0.8959], ["H", "1a", 0.1169, 0.5036, 0.2803], ["H", "1a", 0.1691, 0.2211, 0.698], ["H", "1a", 0.198, 0.8324, 0.4488], ["H", "1a", 0.2693, 0.3114, 0.4849], ["H", "1a", 0.2655, 0.3797, 0.5779], ["H", "1a", 0.2879, -0.088, 0.6203], ["H", "1a", 0.2262, 0.5663, 0.8182], ["H", "1a", 0.2578, 0.3331, 0.3834], ["H", "1a", 0.2244, 0.4091, 0.1823], ["H", "1a", 0.2581, 0.5196, 1.004], ["H", "1a", 0.3122, 0.0379, 0.0521], ["H", "1a", 0.4102, 0.6062, 0.542], ["H", "1a", 0.3513, 0.7685, 0.3523], ["H", "1a", 0.3955, 0.2032, 0.9261], ["H", "1a", 0.4114, 0.0644, 0.7836], ["H", "1a", 0.4471, 0.7189, 0.974], ["H", "1a", 0.5006, 0.1215, 0.3357], ["H", "1a", 0.4527, 0.1693, 0.1359], ["H", "1a", 0.5172, 0.8841, 0.848], ["H", "1a", 0.5088, 0.5006, 0.7327], ["H", "1a", 0.5418, 0.6705, 0.1112], ["H", "1a", 0.5772, 0.4066, 0.8953], ["H", "1a", 0.6174, 0.5581, 0.3067], ["H", "1a", 0.5802, 0.019, 0.2508], ["H", "1a", 0.6314, 0.1697, 0.6554], ["H", "1a", 0.7047, 0.0845, 0.8169], ["H", "1a", 0.6896, 0.3778, 0.4231], ["H", "1a", 0.6553, 0.4711, 0.2128], ["H", "1a", 0.6907, 0.7016, 0.6997], ["H", "1a", 0.7602, 0.8329, 0.5799], ["H", "1a", 0.8036, 0.3777, 0.6227], ["H", "1a", 0.8043, 0.5263, 0.7641], ["H", "1a", 0.7812, 0.9968, 0.0035], ["H", "1a", 0.8416, 0.8058, 0.2053], ["H", "1a", 0.8932, 0.4963, 0.5055], ["H", "1a", 0.9321, 0.1503, 0.377], ["H", "1a", 0.8864, 0.2566, 0.1643], ["H", "1a", 0.9155, 0.0544, 0.5462], ["H", "1a", 0.9137, 0.6789, 0.9263], ["H", "1a", 0.9886, 0.0208, 0.7309], ["H", "1a", 0.9312, 0.2452, 0.0682], ["H", "1a", 0.9683, 0.1981, 0.9732], ["O", "1a", 0.0921, 0.1482, 0.2744], ["O", "1a", 0.5516, 0.8591, 0.4457], ["O", "1a", 0.8883, 0.7244, 0.1011], ["N", "1a", 0.1684, 0.668, 0.2897], ["N", "1a", 0.3668, 0.6205, 0.1199], ["N", "1a", 1.034, 0.7664, 0.4579]], "relaxed_in": "r²SCAN+rVV10", "before_relaxation": {"source": "a measured one from the Crystallography Open Database", "space_group": "P1", "cell": {"a": 5.009, "b": 5.067, "c": 26.443, "alpha": 84.84, "beta": 88.9, "gamma": 64.26}, "sites": [["C", "1a", 0, 0, 0], ["C", "1a", 0.0022, 0.0069, 0.2628], ["C", "1a", 0.0179, 0.006, 0.6211], ["C", "1a", 0.0276, 0.649, 0.4955], ["C", "1a", 0.1037, 0.0294, 0.0525], ["C", "1a", 0.116, 0.7, 0.9235], ["C", "1a", 0.1175, 0.7839, 0.0906], ["C", "1a", 0.1373, 0.7027, 0.5452], ["C", "1a", 0.2192, 0.7298, 0.9758], ["C", "1a", 0.2341, 0.4076, 0.8461], ["C", "1a", 0.3355, 0.4342, 0.8982], ["C", "1a", 0.3781, 0.6645, 0.3246], ["C", "1a", 0.4167, 0.3951, 0.3587], ["C", "1a", 0.4244, 0.3819, 0.1535], ["C", "1a", 0.4496, 0.1376, 0.8216], ["C", "1a", 0.6717, 0.3007, 0.3969], ["C", "1a", 0.6885, 0.3167, 0.1871], ["C", "1a", 0.6913, 0.5714, 0.7225], ["C", "1a", 0.6993, 0.0452, 0.4335], ["C", "1a", 0.76, 0.0526, 0.2253], ["C", "1a", 0.8011, 0.2695, 0.6464], ["C", "1a", 0.9052, 0.3035, 0.6981], ["C", "1a", 0.9109, 0.9662, 0.5701], ["H", "1a", 0.0399, 0.4007, 0.8491], ["H", "1a", 0.0618, 0.8267, 0.6442], ["H", "1a", 0.0797, 0.8802, 0.9012], ["H", "1a", 0.093, 0.6002, 0.2794], ["H", "1a", 0.0975, 0.3138, 0.6942], ["H", "1a", 0.109, 0.9393, 0.4479], ["H", "1a", 0.1799, 0.466, 0.4831], ["H", "1a", 0.1934, 0.5247, 0.5693], ["H", "1a", 0.2055, 0.0248, 0.6161], ["H", "1a", 0.2055, 0.5854, 0.8237], ["H", "1a", 0.2309, 0.4362, 0.3771], ["H", "1a", 0.2464, 0.43, 0.1746], ["H", "1a", 0.2511, 0.5519, 0.9985], ["H", "1a", 0.3025, 0.0263, 0.0499], ["H", "1a", 0.3178, 0.7327, 0.5386], ["H", "1a", 0.3289, 0.8322, 0.3454], ["H", "1a", 0.3698, 0.2537, 0.9204], ["H", "1a", 0.3706, 0.1334, 0.7882], ["H", "1a", 0.4118, 0.7401, 0.9725], ["H", "1a", 0.4536, 0.2315, 0.3376], ["H", "1a", 0.4577, 0.2055, 0.1361], ["H", "1a", 0.4762, 0.96, 0.8432], ["H", "1a", 0.5041, 0.5574, 0.7286], ["H", "1a", 0.5212, 0.6758, 0.1092], ["H", "1a", 0.5271, 0.4467, 0.8951], ["H", "1a", 0.5665, 0.6282, 0.3074], ["H", "1a", 0.5785, 0.0783, 0.244], ["H", "1a", 0.6115, 0.2538, 0.6505], ["H", "1a", 0.6411, 0.1453, 0.8176], ["H", "1a", 0.6419, 0.4694, 0.4163], ["H", "1a", 0.6498, 0.491, 0.2055], ["H", "1a", 0.6547, 0.7484, 0.6999], ["H", "1a", 0.7261, 0.9419, 0.5751], ["H", "1a", 0.7619, 0.4494, 0.6237], ["H", "1a", 0.7763, 0.5823, 0.7549], ["H", "1a", 0.8074, 0.9899, 0.0033], ["H", "1a", 0.8213, 0.8743, 0.2069], ["H", "1a", 0.8454, 0.6214, 0.5018], ["H", "1a", 0.8592, 0.2464, 0.3785], ["H", "1a", 0.863, 0.2808, 0.1656], ["H", "1a", 0.8635, 0.1463, 0.547], ["H", "1a", 0.9253, 0.6861, 0.9271], ["H", "1a", 0.9389, 0.1261, 0.7211], ["H", "1a", 0.9654, 0.2207, 0.0643], ["H", "1a", 0.9683, 0.178, 0.9774], ["O", "1a", 0.0645, 0.2105, 0.2717], ["O", "1a", 0.488, 0.9827, 0.4426], ["O", "1a", 0.9014, 0.7278, 0.0978], ["N", "1a", 0.1437, 0.7384, 0.2868], ["N", "1a", 0.3741, 0.6279, 0.1157], ["N", "1a", 0.9646, 0.8911, 0.4567]]}}, "values": {"formation_energy_eV_per_atom": -0.259, "energy_above_hull_meV_per_atom": 63, "cohesive_energy_eV_per_atom": 4.39, "band_gap_eV": 5.26, "gap_is_direct": false, "least_direct_gap_eV": 5.41, "density_g_per_cm3": 1.21, "volume_Å3_per_atom": 7.63, "magnetic_order": "none", "covalent_groups_of_non_metals_per_formula_unit": {"C23H45N3O3": 1}, "dimensions_of_bonding": 0, "is_polar": true, "nearest_neighbours_Å": {"H–N": 1.02, "C–H": 1.09, "C–O": 1.24}, "neighbours": {"C1, C3, C5, C6, C8, C9, C10, C11, C13, C16, C17, C20, C21, C22 and C23": "2 H at 1.09 to 1.10 Å (106 to 107° apart) and 2 C at 1.51 to 1.53 Å (C–C–C 111 to 114°)", "C2, C7 and C19": "1 O at 1.24 Å, 1 N at 1.34 Å (O–C–N 121 to 122°) and 1 C at 1.51 Å", "C4, C12 and C14": "2 H at 1.09 to 1.10 Å (107° apart), 1 N at 1.45 to 1.46 Å and 1 C at 1.52 Å (N–C–C 110 to 112°)", "C15 and C18": "3 H at 1.09 Å and 1 C at 1.52 Å", "H1, H2, H3, H5, H7, H8, H9, H10, H11, H12, H13, H14, H15, H16, H17, H18, H19, H20, H21, H22, H23, H25, H26, H27, H28, H29, H30, H31, H32, H33, H34, H35, H36, H37, H38, H39, H40, H41, H42, H43, H44 and H45": "1 C at 1.09 to 1.10 Å", "H4, H6 and H24": "1 N at 1.02 Å, facing 1 O at 1.82 to 1.86 Å (N–H···O 164 to 173°)", "O1, O2 and O3": "1 C at 1.24 Å", "N1, N2 and N3": "1 H at 1.02 Å and 2 C at 1.34 to 1.46 Å (C–N–C 122 to 123°)"}, "lowest_mixture_of_other_formulas": [{"formula": "CH4", "space_group": "I-43m", "share_of_atoms": 0.507, "formation_energy_eV_per_atom": -0.258, "structure_is_from": "the Materials Project"}, {"formula": "NH3·H2O", "space_group": "Pbca", "share_of_atoms": 0.284, "formation_energy_eV_per_atom": -0.675}, {"formula": "C", "share_of_atoms": 0.209}], "energy_above_that_mixture_meV_per_atom": 63}, "measured": ["Measured at 173 K: a = 5.009 Å, b = 5.067 Å, c = 26.443 Å, α = 84.84°, β = 88.90° and γ = 64.26° (Menger and Zhang, Langmuir : the ACS journal of surfaces and colloids, 2005; COD 4505256). The relaxed volume is 6.1% smaller. In the measured cell, the relaxed fractional coordinates put the farthest atom 0.43 Å from its measured place."], "notes_on_the_results": {"notes": ["The crystal's relaxation moved far from the starting structure.", "Its volume ends 6% smaller than in the measured structure from which it began. The calculation leaves out thermal and zero-point expansion.", "The strongest bonds, judged by their lengths, form separate C₂₃H₄₅O₃N₃ groups, and the shortest contact between those is H–O at 1.82 Å. Between atoms other than H it is O–N at 2.81 Å.", "No moments survive from a start with parallel spins.", "The band gap is indirect, from the zone-boundary point k = (0, 0, 0.5) to the zone-boundary point k = (0, 0.5, 0). The least direct gap lies at the zone-boundary point k = (0, 0, 0.5). Here k is in the reciprocal axes of the conventional cell."]}, "run_times": {"relaxation_and_ground_state": ["The learned potential PET-MAD, first guess at the structure, which DFT may not use (74 atoms): 66 s on 4 vCPUs (AMD EPYC).", "r²SCAN+rVV10 single point (74 atoms, 25 k-points, spin-polarised): 19 s on 16 vCPUs (AMD EPYC).", "r²SCAN+rVV10 relaxation, 2 runs (74 atoms): 49 s (25 k-points, 10 steps) and 54 s (96 k-points, 2 steps) on 16 vCPUs (AMD EPYC).", "r²SCAN+rVV10 single point with band energies, 2 runs (74 atoms, 25 k-points): 27 s (bands at 29 k-points) and 42 s (bands at 82 k-points) on 16 vCPUs (AMD EPYC).", "Together these used 55 vCPU-minutes."]}}